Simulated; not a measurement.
{"formula": "BSe", "space_group": "R3m", "property": "effective masses", "method": {"name": "r²SCAN+rVV10 without spin–orbit coupling or phonons, as the bare bands' conductivity masses, averaged over each edge's carriers at 300 K", "program": "The DFT code and BoltzTraP2 26.3.1", "known_error": "In our tests against HSE06 with spin–orbit coupling, r²SCAN's mean masses were 8% off for the electrons of 12 semiconductors and 13% off for the holes of nine, which were mostly too light."}, "notes": ["A carrier's mass is the harmonic mean over directions.", "The distance to the next band is the least at one k-point, among the states within 0.1 eV of the edge.", "Coordinates of k are in the reciprocal axes of the conventional cell.", "The remaining notes are on the crystal's structure and ground state.", "The gap in r²SCAN+rVV10 is typically 20 to 30% too narrow, by our tests."], "structure": {"cell": {"a": 3.237, "c": 21.529}, "sites": [["B", "3a", 0, 0, 0], ["B", "3a", 0, 0, 0.0794], ["Se", "3a", 0, 0, 0.2898], ["Se", "3a", 0, 0, 0.4562]], "relaxed_in": "r²SCAN+rVV10", "starting_structure": "a calculated one from the Alexandria database"}, "values": {"electron_mass_mₑ": 0.37, "electron_masses_by_direction_mₑ": {"in the ab plane": 0.31, "along c": 0.66}, "electron_density_of_states_mass_mₑ": 1.7, "effective_density_of_conduction_states_at_300_K_per_cm3": 5.6e+19, "conduction_bottom_at": "near k = (0.33, 0, 0)", "distance_to_the_next_conduction_band_eV": 0.84, "hole_mass_mₑ": 0.6, "hole_masses_by_direction_mₑ": {"in the ab plane": 1.8, "along c": 0.26}, "hole_density_of_states_mass_mₑ": 1.0, "effective_density_of_valence_states_at_300_K_per_cm3": 2.6e+19, "valence_top_at": "zone-boundary point k = (0, 0, 1.5)", "distance_to_the_next_valence_band_eV": 0.58}, "ground_state": {"method": "r²SCAN+rVV10", "program": "dft", "energy_above_hull_meV_per_atom": 30, "magnetic_order": "none"}, "notes_on_the_results": {"notes": ["The remaining notes are on the crystal's structure and ground state.", "The crystal's relaxation began in space group Cm with 4 atoms in the primitive cell, and ended within 0.03 Å of the higher symmetry of space group R3m.", "The crystal lies 30 meV per atom above another structure of this formula, one from our own calculations in space group C2/m."]}, "run_times": {"this_property": ["r²SCAN+rVV10 single point with band energies, 6 runs (4 atoms, 147 k-points): from 7 s (bands at 1 k-point) to 12 s (bands at 213 k-points) on 4 vCPUs (AMD EPYC), summing to 57 s.", "BoltzTraP2, band interpolation and Boltzmann transport (4 atoms, 2 bands, 720 irreducible k-points): 11 s on 4 vCPUs (Intel Xeon).", "Together these used 4.5 vCPU-minutes."]}}